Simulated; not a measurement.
{"material": "Ru(0001) on BN(0001) (layered boron nitride structure)", "family": "metal films on covalent crystals", "design": {"metal": "Ru(0001)", "substrate": "hBN(0001)"}, "interface": "Ru(0001) on BN(0001) (layered boron nitride structure)", "metal_structure": "hcp", "model": "A clean film on a clean face, at 0 K. It is strained to a common cell with at least six of its atoms to a layer, and never to a smaller one or a multiple of that, even where the two lattices match, so it usually meets the face at many different sites. The work of adhesion is the work to part them, or twice the metal's surface energy if that is less. The contact angle follows from it by the Young–Dupré equation.", "method": "r²SCAN+rVV10 with PAW at 450 eV, in the DFT code. The learned potential PET-MAD searched for the face's reconstruction and the film's placing, and DFT relaxed the lowest that it found, with the ceramic's lower half held and the film's outer layers rigid. There is no dipole correction. Each material's crystal and surface energy, and an insulator's band edges, were calculated once beforehand, and aren't among this design's timed runs.", "check_against_measurements": {"summary": "This method failed its check. The work of adhesion was compared with published wetting, mostly read at second hand. Nearly all is of liquid drops, whose works were divided by 0.78, the median ratio of the liquids' measured tensions to the calculated surface energies. On 27 pairs, changes were 0.65 J/m² off, where 0.45 was allowed and predicting none gives 0.61, and the values were 0.7 J/m² too high on average, perhaps because the measured faces were oxidised. Changes of metal on one crystal were 0.44 off, against 0.70, and changes of crystal 0.92, against 0.36. The angle was not scored, and the height and the barrier are unchecked. Only six of the listed crystals were compared, and no film of Sb, Bi or a compound.", "properties": {}}, "caution": "Some of these results are doubtful; see the notes after them.", "work_of_adhesion_J_per_m2": 0.71, "work_to_part_J_per_m2": 0.71, "work_to_part_before_sides_relax_J_per_m2": 1.04, "work_to_part_by_PET_MAD_J_per_m2": -0.01, "given_back_as_sides_relax_J_per_m2": {"film": 0.06, "ceramic": 0.27}, "contact_angle_degrees": 141, "metal_surface_energy_J_per_m2": 3.24, "ceramic_surface_energy_mean_of_both_faces_J_per_m2": 0.2, "first_layer_above_highest_ceramic_atom_angstrom": 2.12, "first_layer_to_nearest_ceramic_atom": {"Ru–B": {"least_angstrom": 2.51, "mean_angstrom": 2.61, "film_atoms": 7, "film_atoms_near_the_least": 7, "near_means_within_angstrom": 0.35}, "Ru–N": {"least_angstrom": 2.29, "mean_angstrom": 2.59, "film_atoms": 7, "film_atoms_near_the_least": 4, "near_means_within_angstrom": 0.35}}, "in_the_top_angstrom_of_a_cell_of_the_bare_face": "1 N and 1 B", "area_angstrom2": 48.7, "film_principal_strains": [0.0518, 0.0518], "angle_as_laid_between_film_shortest_in_plane_bond_and_face_shortest_repeat_degrees": 19.1, "k_mesh": [4, 4, 1], "electron_barrier_with_HSE06_edges_eV": 2.57, "ceramic_HSE06_gap_on_its_mesh_eV": 5.73, "barrier_range_over_the_middle_atoms_eV": 0.2, "barrier_definition": "The bulk's HSE06 conduction edge, lined up on the electrostatic potential at the slab's middle atoms, less the slab's r²SCAN+rVV10 Fermi level. The range is the span of those atoms' line-ups. That span is between single sites of a thin, relaxed slab, and isn't the mean's error. In 173 test designs the innermost atoms alone moved the mean by at most about 0.25 eV.", "bulk_HSE06_and_r2SCAN_edges_seconds_on_16_CPUs": 17, "structure_relaxed_by_PET_MAD": {"cell_angstrom": [[7.502, 0.0, 0.0], [-3.751, 6.497, 0.0], [0.0, 0.0, 30.28]], "elements": ["B", "B", "B", "B", "B", "B", "B", "B", "B", "N", "N", "N", "N", "N", "N", "N", "N", "N", "B", "B", "B", "B", "B", "B", "B", "B", "B", "N", "N", "N", "N", "N", "N", "N", "N", "N", "B", "B", "B", "B", "B", "B", "B", "B", "B", "N", "N", "N", "N", "N", "N", "N", "N", "N", "B", "B", "B", "B", "B", "B", "B", "B", "B", "N", "N", "N", "N", "N", "N", "N", "N", "N", "Ru", "Ru", "Ru", "Ru", "Ru", "Ru", "Ru", "Ru", "Ru", "Ru", "Ru", "Ru", "Ru", "Ru", "Ru", "Ru", "Ru", "Ru", "Ru", "Ru", "Ru", "Ru", "Ru", "Ru", "Ru", "Ru", "Ru", "Ru"], "positions_angstrom": [[1.26, 0.726, 5.502], [0.01, 2.892, 5.502], [-1.24, 5.057, 5.502], [3.761, 0.726, 5.502], [2.511, 2.892, 5.502], [1.26, 5.057, 5.502], [6.261, 0.726, 5.502], [5.011, 2.892, 5.502], [3.761, 5.057, 5.502], [0.01, 1.448, 5.5], [-1.24, 3.614, 5.5], [-2.49, 5.779, 5.5], [2.511, 1.448, 5.5], [1.26, 3.614, 5.5], [0.01, 5.779, 5.5], [5.011, 1.448, 5.5], [3.761, 3.614, 5.5], [2.511, 5.779, 5.5], [0.0, 1.444, 8.813], [-1.25, 3.609, 8.813], [-2.5, 5.775, 8.813], [2.5, 1.444, 8.813], [1.25, 3.609, 8.813], [-0.0, 5.775, 8.813], [5.001, 1.444, 8.813], [3.751, 3.609, 8.813], [2.5, 5.775, 8.813], [1.25, 0.722, 8.813], [0.0, 2.887, 8.813], [-1.25, 5.053, 8.813], [3.751, 0.722, 8.813], [2.5, 2.887, 8.813], [1.25, 5.053, 8.813], [6.251, 0.722, 8.813], [5.001, 2.887, 8.813], [3.751, 5.053, 8.813], [1.249, 0.722, 12.326], [-0.001, 2.888, 12.328], [-1.252, 5.053, 12.328], [3.749, 0.722, 12.326], [2.499, 2.887, 12.329], [1.249, 5.053, 12.328], [6.25, 0.722, 12.327], [5.0, 2.887, 12.329], [3.749, 5.053, 12.328], [-0.002, 1.444, 12.326], [-1.252, 3.61, 12.333], [-2.502, 5.775, 12.328], [2.499, 1.444, 12.324], [1.248, 3.609, 12.328], [-0.002, 5.775, 12.325], [4.999, 1.444, 12.326], [3.749, 3.609, 12.331], [2.499, 5.775, 12.328], [0.01, 1.423, 16.087], [-1.237, 3.595, 16.422], [-2.512, 5.774, 16.244], [2.502, 1.423, 15.961], [1.267, 3.604, 16.063], [0.006, 5.771, 16.023], [5.011, 1.413, 16.04], [3.736, 3.572, 16.214], [2.488, 5.759, 15.984], [1.249, 0.703, 15.967], [0.028, 2.882, 16.209], [-1.251, 5.06, 16.245], [3.756, 0.708, 15.878], [2.506, 2.861, 15.941], [1.243, 5.045, 15.878], [6.266, 0.705, 15.919], [5.012, 2.847, 16.239], [3.722, 5.024, 16.185], [2.206, 11.836, 18.486], [3.691, 7.219, 18.608], [4.224, 9.867, 18.487], [8.54, 6.252, 18.575], [6.39, 8.128, 18.583], [6.981, 11.016, 18.483], [1.492, 9.075, 18.488], [2.649, 10.285, 20.55], [0.537, 12.128, 20.556], [4.799, 8.45, 20.579], [5.33, 11.178, 20.52], [6.925, 6.572, 20.562], [7.464, 9.395, 20.548], [2.083, 7.536, 20.557], [2.112, 11.84, 22.652], [3.719, 7.2, 22.652], [4.255, 9.984, 22.652], [8.542, 6.272, 22.652], [6.398, 8.128, 22.652], [6.934, 10.912, 22.652], [1.576, 9.056, 22.652], [2.648, 10.293, 24.78], [0.504, 12.15, 24.78], [4.791, 8.437, 24.78], [5.327, 11.222, 24.78], [6.934, 6.581, 24.78], [7.47, 9.365, 24.78], [2.112, 7.509, 24.78]]}, "structure_relaxed_by_DFT": {"cell_angstrom": [[7.502, 0.0, 0.0], [-3.751, 6.497, 0.0], [0.0, 0.0, 30.28]], "elements": ["B", "B", "B", "B", "B", "B", "B", "B", "B", "N", "N", "N", "N", "N", "N", "N", "N", "N", "B", "B", "B", "B", "B", "B", "B", "B", "B", "N", "N", "N", "N", "N", "N", "N", "N", "N", "B", "B", "B", "B", "B", "B", "B", "B", "B", "N", "N", "N", "N", "N", "N", "N", "N", "N", "B", "B", "B", "B", "B", "B", "B", "B", "B", "N", "N", "N", "N", "N", "N", "N", "N", "N", "Ru", "Ru", "Ru", "Ru", "Ru", "Ru", "Ru", "Ru", "Ru", "Ru", "Ru", "Ru", "Ru", "Ru", "Ru", "Ru", "Ru", "Ru", "Ru", "Ru", "Ru", "Ru", "Ru", "Ru", "Ru", "Ru", "Ru", "Ru"], "positions_angstrom": [[1.26, 0.726, 5.502], [0.01, 2.892, 5.502], [-1.24, 5.057, 5.502], [3.761, 0.726, 5.502], [2.511, 2.892, 5.502], [1.26, 5.057, 5.502], [6.261, 0.726, 5.502], [5.011, 2.892, 5.502], [3.761, 5.057, 5.502], [0.01, 1.448, 5.5], [-1.24, 3.614, 5.5], [-2.49, 5.779, 5.5], [2.511, 1.448, 5.5], [1.26, 3.614, 5.5], [0.01, 5.779, 5.5], [5.011, 1.448, 5.5], [3.761, 3.614, 5.5], [2.511, 5.779, 5.5], [0.0, 1.444, 8.813], [-1.25, 3.609, 8.813], [-2.5, 5.775, 8.813], [2.5, 1.444, 8.813], [1.25, 3.609, 8.813], [0.0, 5.775, 8.813], [5.001, 1.444, 8.813], [3.751, 3.609, 8.813], [2.5, 5.775, 8.813], [1.25, 0.722, 8.813], [0.0, 2.887, 8.813], [-1.25, 5.053, 8.813], [3.751, 0.722, 8.813], [2.5, 2.887, 8.813], [1.25, 5.053, 8.813], [6.251, 0.722, 8.813], [5.001, 2.887, 8.813], [3.751, 5.053, 8.813], [1.251, 0.713, 12.194], [0.001, 2.879, 12.198], [-1.249, 5.044, 12.201], [3.752, 0.713, 12.192], [2.502, 2.878, 12.195], [1.251, 5.044, 12.198], [6.252, 0.713, 12.198], [5.002, 2.878, 12.202], [3.752, 5.044, 12.2], [0.001, 1.435, 12.197], [-1.249, 3.6, 12.216], [-2.5, 5.766, 12.203], [2.501, 1.435, 12.188], [1.251, 3.6, 12.197], [0.001, 5.766, 12.196], [5.002, 1.435, 12.196], [3.752, 3.6, 12.205], [2.502, 5.766, 12.2], [0.006, 1.442, 15.508], [-1.243, 3.606, 15.879], [-2.527, 5.782, 15.692], [2.493, 1.429, 15.385], [1.264, 3.615, 15.545], [-0.009, 5.78, 15.497], [5.005, 1.42, 15.514], [3.734, 3.571, 15.694], [2.485, 5.769, 15.476], [1.238, 0.711, 15.398], [0.02, 2.897, 15.651], [-1.266, 5.067, 15.703], [3.749, 0.718, 15.342], [2.5, 2.863, 15.418], [1.234, 5.061, 15.391], [6.266, 0.716, 15.398], [5.011, 2.854, 15.708], [3.716, 5.023, 15.649], [2.207, 11.845, 17.961], [3.709, 7.201, 18.054], [4.22, 9.865, 17.972], [8.55, 6.253, 18.031], [6.391, 8.14, 18.045], [6.975, 11.007, 17.97], [1.499, 9.073, 17.971], [2.642, 10.289, 19.996], [0.537, 12.141, 19.998], [4.791, 8.435, 20.005], [5.324, 11.192, 19.972], [6.941, 6.578, 19.992], [7.463, 9.398, 19.991], [2.095, 7.522, 19.992], [2.114, 11.842, 22.047], [3.722, 7.202, 22.047], [4.257, 9.986, 22.047], [8.544, 6.274, 22.047], [6.401, 8.13, 22.047], [6.936, 10.914, 22.047], [1.578, 9.058, 22.047], [2.65, 10.295, 24.174], [0.507, 12.152, 24.174], [4.793, 8.439, 24.174], [5.329, 11.224, 24.174], [6.936, 6.583, 24.174], [7.472, 9.367, 24.174], [2.114, 7.511, 24.174]]}, "notes_on_the_results": {"known_limit": "The work to part is the strained film's, while the metal's surface energy is the unstrained one. The contact angle, the cap on the work of adhesion and any interface energy therefore mix the two, and may be biased where the strain changes the film's area by over 5%, as it does in this cell. The size of that bias wasn't calculated. ", "warnings": ["The ceramic's top, from which the height is taken, is at its highest B, and 0.49 Å above the bare face's. Of the atoms in its outer 1 Å, 7 of 9 B have risen by 0.11 to 0.49 Å and 4 of 9 N have risen by 0.26 to 0.32 Å. The rest have kept their heights within 0.1 Å.", "The ceramic itself would cleave for less than the work of adhesion, at 0.40 J/m²."]}, "run_times": ["search of a film's placings with PET-MAD (100 atoms): 54 s on 16 vCPUs (Intel Xeon).", "r²SCAN+rVV10 relaxation of a slab, 5 runs (28 to 100 atoms): 26 to 294 s each on 16 vCPUs (AMD EPYC, Intel Xeon).", "r²SCAN+rVV10 levels of a slab (100 atoms): 126 s on 16 vCPUs (Intel Xeon)."]}